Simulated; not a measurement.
{"formula": "KCeGeSe4", "space_group": "P2_1", "property": "surface energy and band edges", "of": {"face": "(0 0 1)", "termination": "K, with Se at 0.70 Å beneath it as cut"}, "method": {"name": "r²SCAN+rVV10 on a slab", "program": "dft"}, "notes": ["The cut breaks 12.4 K–Se (3.35 to 3.50 Å) bonds per nm², for the two new faces together.", "The slab is bare and stoichiometric. A learned potential (PET-OMat) chose its cut and starting positions, from which r²SCAN+rVV10 relaxed it, with its middle held.", "The remaining notes are on the crystal's structure and ground state.", "r²SCAN leaves the 4f electron of trivalent Ce at the Fermi level, which can make an insulator a metal. A partly filled 4f shell has several states in r²SCAN, and a calculation can end in one that is up to 0.1 eV per atom above the lowest.", "r²SCAN+rVV10 can choose the wrong magnetic order, or give one to a crystal that really has none."], "caution": "Some of these results are doubtful; see the notes after them.", "values": {"surface_energy_J_per_m2": null, "ionisation_energy_eV": null, "electron_affinity_eV": null}, "structure": {"cell": {"a": 6.866, "b": 7.031, "c": 8.885, "beta": 107.93}, "sites": [["K", "2a", 0.2461, 0, 0.4381], ["Ce", "2a", 0.2659, 0.0106, 0.9431], ["Ge", "2a", 0.2838, 0.4752, 0.1841], ["Se", "2a", 0.0779, 0.4228, 0.9208], ["Se", "2a", 0.0865, 0.4723, 0.3549], ["Se", "2a", 0.4678, 0.732, 0.7656], ["Se", "2a", 0.4886, 0.75, 0.22]], "relaxed_in": "r²SCAN+rVV10", "starting_structure": "a calculated one from the Materials Project", "slab": {"atoms": 42, "thickness_A": 25.4, "surface_cell": {"a": 6.87, "b": 7.03, "gamma": 90.0}}}, "ground_state": {"method": "r²SCAN+rVV10", "program": "dft", "energy_above_hull_meV_per_atom": 0, "magnetic_order": "ferromagnetic", "kind_of_order_is_decided_in_this_method": false}, "notes_on_the_results": {"notes": ["Those differ slightly, which adds to the error of any difference between the runs, and can by itself fail a check.", "The slab, or the cell that it's set against, may not have kept the crystal's state of spins and orbitals. So its figures are unreliable, and none is given as a value.", "The remaining notes are on the crystal's structure and ground state.", "The magnetic order is undecided, since the lowest states are too close to rank with confidence.", "Beside the open 4f shell of trivalent Ce, the gap in r²SCAN+rVV10 usually opens at the 4f levels, and one of this size was typically a third of HSE06's in our tests."], "on_the_method": {"known_error": "None applies, since it gives no value."}}, "run_times": {"this_property": ["The learned potential PET-OMat, first guess at the structure, which DFT may not use (14 atoms): 16 s on 4 vCPUs (Intel Xeon).", "The learned potential PET-OMat, screening and relaxations of candidate slabs, 5 runs (at most 96 atoms): from 76 s (1 face) to 6.6 min (13 faces) on 16 vCPUs, summing to 13 min.", "r²SCAN+rVV10 relaxation in a fixed cell, with its SCF unconverged, 4 runs (spin-polarised, cell with vacuum): from 22 min (28 atoms, 12 k-points) to 46 min (42 atoms, 16 k-points) on 16 vCPUs (Intel Xeon), summing to 2.4 h.", "r²SCAN+rVV10 relaxation in a fixed cell, with its SCF unconverged, 3 runs (70 atoms, 4 k-points, spin-polarised, cell with vacuum): 35 min to 1.7 h each on 32 vCPUs (Intel Xeon), summing to 4.0 h.", "r²SCAN+rVV10 relaxation in a fixed cell, 4 runs (spin-polarised, cell with vacuum): from 27 min (28 atoms, 16 k-points, 4 steps) to 98 min (42 atoms, 12 k-points, 6 steps) on 32 vCPUs (Intel Xeon), summing to 4.0 h.", "r²SCAN+rVV10 single point, 7 runs (spin-polarised): from 7.5 min (14 atoms, 72 k-points) to 43 min (28 atoms, 20 k-points, cell with vacuum) on 16 vCPUs (Intel Xeon), summing to 2.4 h.", "r²SCAN+rVV10 single point, 3 runs (spin-polarised): from 32 min (14 atoms, 560 k-points) to 56 min (42 atoms, 20 k-points, cell with vacuum) on 32 vCPUs (Intel Xeon), summing to 2.0 h.", "r²SCAN+rVV10 single point, with its SCF unconverged, 3 runs (spin-polarised): from 40 min (14 atoms, 560 k-points) to 44 min (42 atoms, 12 k-points, cell with vacuum) on 16 vCPUs (Intel Xeon), summing to 2.1 h.", "r²SCAN+rVV10 single point with band energies, with its SCF unconverged, 2 runs (42 atoms, spin-polarised, cell with vacuum): 31 min (12 k-points, bands at 14 k-points) and 45 min (20 k-points, bands at 16 k-points) on 16 vCPUs (Intel Xeon).", "r²SCAN+rVV10 single point with band energies, 2 runs (42 atoms, spin-polarised, cell with vacuum): 25 min (12 k-points, bands at 14 k-points) and 53 min (20 k-points, bands at 16 k-points) on 32 vCPUs (Intel Xeon).", "r²SCAN+rVV10 single point with band energies (14 atoms, 3×3×3 k-mesh, bands at 1 k-point, spin-polarised): 15 min on 4 vCPUs (Intel Xeon).", "r²SCAN+rVV10 single point with band energies (14 atoms, 54 k-points, bands at 1 k-point, spin-polarised): 7.1 min on 16 vCPUs (Intel Xeon).", "HSE06 single point with band energies, with its SCF unconverged, 2 runs (14 atoms, 3×3×3 k-mesh, bands at 3 k-points, spin-polarised): 2.1 to 4.2 min each on 16 vCPUs (Intel Xeon).", "PBEsol+U single point, 2 runs (14 atoms, 6 k-points, spin-polarised): 17 s to 4.0 min each on 4 vCPUs (AMD EPYC).", "PBEsol+U search for the lowest filling of the orbitals (14 atoms, 6 k-points, spin-polarised, light settings): 61 s on 4 vCPUs (AMD EPYC).", "HSE06 single point with band energies (14 atoms, 3×3×3 k-mesh, bands at 3 k-points, spin-polarised): 22 min on 16 vCPUs (AMD EPYC).", "HSE06 single point, with its SCF unconverged, 4 runs (28 atoms, spin-polarised, cell with vacuum): from 10 min (9 k-points) to 22 min (6 k-points) on 16 vCPUs (Intel Xeon), summing to 64 min.", "r²SCAN+rVV10 single point, 8 runs (spin-polarised): from 93 s (14 atoms, 105 k-points) to 19 min (42 atoms, 56 k-points, cell with vacuum) on 16 vCPUs, summing to 68 min.", "r²SCAN+rVV10 relaxation in a fixed cell, out of memory, 2 runs (70 atoms, 4 k-points, spin-polarised, cell with vacuum): 3 s each on 32 vCPUs (Intel Xeon).", "r²SCAN+rVV10 relaxation in a fixed cell, unfinished (70 atoms, 4 k-points, spin-polarised, cell with vacuum): 5.0 h on 32 vCPUs (Intel Xeon).", "Together these used 702 vCPU-hours.", "These runs were for 7 cuts of its faces together."]}}